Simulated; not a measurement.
{"formula": "C16H16BClFeO3", "space_group": "P-1", "property": "Mössbauer parameters", "of": {"nucleus": "57Fe"}, "method": {"name": "r²SCAN+rVV10", "program": "dft", "known_error": "In our tests its isomer shifts missed 37 measured ones by 0.07 mm/s on average, and its splittings were typically a quarter off, but far more in FeSi, FeP and FeSe and where d orbitals are nearly degenerate."}, "notes": ["The parameters are for atoms at rest. Velocities are for the γ ray of 14.41 keV. The splitting has the sign of eQVzz, for the excited level's tabulated quadrupole moment Q of +160 mb (Stone, IAEA, INDC(NDS)-0833, 2021).", "The isomer shift is against α-iron, at room temperature, from the density at the nucleus by a straight line that is fitted to the measured shifts of 37 sites.", "The remaining notes are on the crystal's structure and ground state.", "In a crystal of molecules, the gap in r²SCAN+rVV10 was typically 35 to 45% narrower than by G₀W₀ in our tests."], "structure": {"cell": {"a": 7.696, "b": 7.986, "c": 13.234, "alpha": 81.19, "beta": 80.35, "gamma": 75.09}, "sites": [["Fe", "2i", 0.2314, 0.4749, 0.1764], ["H", "2i", 0.0054, 0.8873, 0.9221], ["H", "2i", 0.0053, 0.7743, 0.5499], ["H", "2i", 0.052, 0.7639, 0.2876], ["H", "2i", 0.1961, 0.9547, 0.9452], ["H", "2i", 0.1701, 0.844, 0.4554], ["H", "2i", 0.2158, 0.7375, 0.9226], ["H", "2i", 0.161, 0.4514, 0.397], ["H", "2i", 0.2304, 0.6474, 0.5376], ["H", "2i", 0.3135, 0.1331, 0.8056], ["H", "2i", 0.3066, 0.0553, 0.4933], ["H", "2i", 0.3145, 0.3845, 0.6396], ["H", "2i", 0.322, 0.8081, 0.1348], ["H", "2i", 0.4177, 0.2922, 0.5239], ["H", "2i", 0.4055, 0.4781, 0.8519], ["H", "2i", 0.4678, 0.754, 0.3664], ["H", "2i", 0.5057, 0.7022, 0.6923], ["B", "2i", 0.1096, 0.288, 0.2365], ["C", "2i", 0.0435, 0.5701, 0.1145], ["C", "2i", 0.1514, 0.8741, 0.9003], ["C", "2i", 0.1527, 0.8387, 0.7149], ["C", "2i", 0.1473, 0.7813, 0.5339], ["C", "2i", 0.1963, 0.926, 0.7872], ["C", "2i", 0.1924, 0.8809, 0.6091], ["C", "2i", 0.1811, 0.6719, 0.2728], ["C", "2i", 0.2379, 0.5058, 0.3297], ["C", "2i", 0.2792, 0.0633, 0.7504], ["C", "2i", 0.2753, 0.0198, 0.5757], ["C", "2i", 0.3174, 0.1137, 0.6449], ["C", "2i", 0.3239, 0.6959, 0.1918], ["C", "2i", 0.3433, 0.3354, 0.0853], ["C", "2i", 0.3998, 0.267, 0.608], ["C", "2i", 0.4151, 0.4261, 0.2839], ["C", "2i", 0.4674, 0.5446, 0.1989], ["O", "2i", 0.0723, 0.6999, 0.7518], ["O", "2i", 0.0858, 0.3658, 0.9234], ["O", "2i", 0.4212, 0.238, 0.0279], ["Cl", "2i", 0.2467, 0.0773, 0.2825]], "relaxed_in": "r²SCAN+rVV10", "starting_structure": "a measured one from the Crystallography Open Database"}, "values": {"sites": {"Fe": {"isomer_shift_mm_per_s": -0.19, "quadrupole_splitting_mm_per_s": 1.64, "Vzz_1e21_V_per_m2": 9.29, "asymmetry": 0.62, "Vzz_axis": "at 55° to its shortest bond (to C)"}}}, "ground_state": {"method": "r²SCAN+rVV10", "program": "dft", "energy_above_hull_meV_per_atom": 223, "magnetic_order": "none"}, "notes_on_the_results": {"notes": ["By Löwdin's projections, Fe's d orbitals hold 6.89 electrons, and dxy + dx²−y² − (dxz + dyz)/2 − dz² is +0.39, with z along the axis of Vzz. These counts move charge from anions to cations, so they compare only between sites with like neighbours, and to about 0.03 electron. A positive imbalance makes Vzz more positive, but uneven p orbitals, which aren't counted, often outweigh it.", "The remaining notes are on the crystal's structure and ground state.", "Its volume ends 7% smaller than in the measured structure from which it began. The calculation leaves out thermal and zero-point expansion."]}, "run_times": {"this_property": ["r²SCAN+rVV10 single point with electric field gradients (76 atoms, 60 k-points): 32 s on 16 vCPUs (AMD EPYC).", "r²SCAN+rVV10 single point (76 atoms, 60 k-points): 42 s on 16 vCPUs (AMD EPYC).", "Together these used 20 vCPU-minutes."]}}